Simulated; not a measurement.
{"step": "CH3CH(CH3)NCCH2* → CH3C(CH3)NCCH2* + H*", "face": "NiSi(010)", "about": "Part of a network of reactions for the thermal atomic layer deposition of NiSi on itself. The slab was cut from the crystal at rev-vdW-DF2's lattice (a = 5.156, b = 3.364, c = 5.600 Å), and is 6.7 Å thick, with its lowest 40% of atoms held and Ni and Si outermost. In rev-vdW-DF2 its surface energy is 16% above that of the lowest face that was tried, (111), at chemical potentials midway between those of the film's equilibria with its two neighbouring solids. In rev-vdW-DF2's tests of this slab with Cl, CO and an adatom, a finer k-mesh than the energies' moved an energy of adsorption by up to 0.01 eV (0.9%), a wider cell (where the site was the same) by 0.05 eV (3.9%), and more held layers by 0.03 eV (2.3%), where the percentages are of those energies' mean size. Large adsorbates in the wide cell also shift the top atoms sideways, by up to 0.5 Å, which those tests don't cover. ", "method": "Plane-wave PAW DFT in our DFT code. rev-vdW-DF2 made the structures and vibrations, from starts that learned potentials proposed, and r²SCAN+rVV10, optB88-vdW and RPBE are single points on those structures. optB88-vdW is close kin to rev-vdW-DF2, so their agreement shows little, and RPBE has no dispersion, so it binds large fragments too weakly. A star marks what is adsorbed. Each fragment is alone in its cell on a clean face, where a film that grows is crowded and rough. Energies are electronic, with no zero-point energy unless they say so. The slab is Ni40Si40, with its lowest 32 atoms held, in a cell of 1.16 nm² by 25 Å, with a dipole correction. Its k-mesh is 2×2 shifted for structures and 3×3 shifted for energies, which are extrapolated from a Gaussian smearing of 0.2 eV. Each energy had a search for lower electronic states. rev-vdW-DF2's also tested for a magnet, and the other methods have spin only where it found one. Wavenumbers are with the slab held still, so by the reduced mass the stretch of a bond to one of its atoms is too low, by up to about half where that atom is much the lighter. Reactants and products are each at their lowest found, and apart, from runs that aren't among those timed here. Free molecules and solids were relaxed in rev-vdW-DF2 too, in cells and meshes of their own, and each method has one cutoff for them and the slab. Atoms count as bonded within 1.22 times the sum of their covalent radii plus 0.1 Å, and hollows of different stacking aren't told apart.", "search": "The learned potential PET-MAD began 18 scans and 40 guesses with the bonds half made, and refined the lowest, which it also tried at 24 other places. Another learned potential climbed from 32 copies of the lowest tops. DFT tried 3 of the lowest paths, and a lower one may exist. Moves between sites and conformers are taken to be faster than the step. One calculator jumped between all these structures, which is the likely cause of any warning on its trajectory's energy.", "known_errors": ["Against 15 barriers of small molecules on Ru, Rh, Ir and NiAl, derived from measurements (three are those of functionals that match molecular beams, one of them RPBE), the mean absolute error was 0.41 eV (46% of the mean size) in rev-vdW-DF2, 0.50 (55%) in r²SCAN+rVV10, 0.35 (39%) in optB88-vdW and 0.16 (18%) in RPBE. On average rev-vdW-DF2 put the 7 from the gas 0.56 eV (77%) too low, the 5 splittings on the surface 0.29 eV (31%) too low and the 3 recombinations 0.28 eV (22%) too high. In rev-vdW-DF2, 29 differences between them of over 0.2 eV (0.87 on average) were 58% off, and 86% had the right sign. So rev-vdW-DF2 missed our pass mark (0.2 eV and 25%, with differences under 50% off and 85% right in sign). RPBE met it. Trends between faces are barely tested. No measured case had a halogen, a precursor or a large ligand, or was on Mo or a silicide.", "A random 162 steps were searched again on PET-MAD alone, about three times as hard and from another seed. In rev-vdW-DF2 its top was over 0.1 eV lower (about 14% of a typical barrier) in 24, and that much higher in 11. Only 10 of the lower ones were converged saddles that lead to the products, and those were at most 0.5 eV lower.", "As a test of the program alone, VASP made r²SCAN+rVV10 single points on the same structures for 1099 steps of smaller fragments without spin. Its barriers differed from our DFT code's by a mean 0.004 eV (0.6% of their mean size), and by at most 0.03."], "outcome": "The top is a saddle that was converged on DFT's forces, with a negative curvature along its mode. DFT relaxations from its two sides gave the structures before and after it. Those could stop at 0.05 eV/Å, so either may be a shelf and no true minimum.", "top_above_the_reactants_eV": {"rev-vdW-DF2": 0.91, "r²SCAN+rVV10": 0.91, "optB88-vdW": 0.97, "RPBE": 1.09, "range": "0.18 eV, 19% of their mean size (0.06 eV without RPBE)"}, "top_above_the_free_molecule_eV": {"rev-vdW-DF2": -1.99, "r²SCAN+rVV10": -2.41, "optB88-vdW": -1.92, "RPBE": -0.38, "range": "2.03 eV, 121% of their mean size (0.49 eV without RPBE)", "signs": "agree"}, "reaction_energy_eV": {"rev-vdW-DF2": 0.15, "r²SCAN+rVV10": -0.01, "optB88-vdW": 0.15, "RPBE": 0.27, "range": "0.28 eV, 193% of their mean size (0.16 eV without RPBE)", "signs": "too near zero to tell"}, "rates": {"about": "By transition-state theory, at kT/h over the highest in free energy of the top and the two sides, with no tunnelling, diffusion or count of equivalent paths. Where two fragments meet, a constant is per site, and is to be multiplied by both coverages. The adsorbate's atoms vibrate harmonically on a rigid slab, with imaginary modes and those under 50 cm⁻¹ raised to that, which understates the entropy of what is loosely bound.", "°C": [200, 300, 400], "forward": {"rev-vdW-DF2_zero_point_change_to_the_top_eV": -0.16, "rev-vdW-DF2_prefactor_over_the_top_at_300_°C_per_s": "1.8e+12", "log10_rate_constant_per_s": {"rev-vdW-DF2": [4.3, 5.7, 6.7], "r²SCAN+rVV10": [4.3, 5.7, 6.7], "optB88-vdW": [3.6, 5.1, 6.2], "RPBE": [2.3, 4.1, 5.3], "range": [2.0, 1.6, 1.4], "range_without_RPBE": [0.7, 0.6, 0.5]}}, "backward": {"rev-vdW-DF2_zero_point_change_to_the_top_eV": -0.03, "rev-vdW-DF2_prefactor_over_the_top_at_300_°C_per_s": "6.7e+12", "log10_rate_constant_per_s": {"rev-vdW-DF2": [5.1, 6.5, 7.5], "r²SCAN+rVV10": [3.4, 5.1, 6.3], "optB88-vdW": [4.4, 5.9, 7.0], "RPBE": [4.4, 5.9, 6.9], "range": [1.7, 1.4, 1.2], "range_without_RPBE": [1.7, 1.4, 1.2]}}, "from_the_gas": {"about": "Of an ideal gas that is trapped at every collision, and then either leaves or takes this step, on 15 sites a nm².", "collisions_per_site_and_s_at_10_Pa": [8900.0, 8000.0, 7400.0], "log10_chance_per_collision": {"rev-vdW-DF2": [0.0, 0.0, 0.0], "r²SCAN+rVV10": [0.0, 0.0, 0.0], "optB88-vdW": [0.0, 0.0, 0.0], "RPBE": [-2.1, -2.9, -3.4], "range": [2.1, 2.9, 3.4], "range_without_RPBE": [0.0, 0.0, 0.0]}}}, "in_rev-vdW-DF2": {"apart": {"CH3CH(CH3)NCCH2*": "C to 1 Ni; C to 1 Ni and 1 Si; N to 1 Si", "CH3C(CH3)NCCH2*": "C to 1 Si (×3)", "H*": "H to 1 Si"}, "along_the_path": {"before": {"eV_against_the_top_on_the_structures_mesh": -0.93, "parting_C6–H7_Å": 1.1, "bonded": "C to 1 Ni; C to 1 Ni and 1 Si; N to 1 Si"}, "top": {"eV_against_the_top_on_the_structures_mesh": 0.0, "parting_C6–H7_Å": 1.6, "bonded": "C to 1 Ni; C to 1 Ni and 1 Si; N to 1 Si; H to 1 Si"}, "after": {"eV_against_the_top_on_the_structures_mesh": -0.58, "parting_C6–H7_Å": 3.16, "bonded": "C to 1 Ni; C to 1 Ni and 1 Si; N to 1 Si; H to 1 Si"}}, "at_the_top": {"bonds_to_the_slab_Å": {"C1–Ni(s)": [2.12], "C4–Si(s)": [1.93], "C4–Ni(s)": [2.14], "N5–Si(s)": [1.86], "H7–Si(s)": [1.62]}, "own_bonds_Å": {"C1–C4": 1.41, "C4–N5": 1.42, "N5–C6": 1.37, "C6–C8": 1.51, "C6–C12": 1.51}, "bader_charge_e": -1.56, "bader_charges_e": {"C1": -0.13, "C4": -0.33, "N5": -1.38, "C6": 0.44, "C8": 0.04, "C12": 0.01}, "work_function_eV": {"clean": 5.01, "with_it": 3.98}, "d_band_centre_of_the_bonded_atoms_when_clean_eV": -1.77, "largest_move_of_a_slab_atom_Å": 0.19, "wavenumbers_cm-1": "618i 76 117 148 183 199 268 286 305 322 387 402 487 503 650 669 719 834 841 875 879 929 981 1004 1021 1117 1212 1237 1303 1311 1357 1381 1403 1419 1427 1435 1476 2650 2940 2964 3007 3030 3036 3043 3172", "structure_Å": "C1 0.00 0.00 2.11; H2 0.37 0.78 2.77; H3 0.47 -0.98 2.24; C4 -1.23 0.04 1.43; N5 -2.23 1.05 1.50; C6 -2.28 2.12 2.37; H7 -1.75 3.32 1.45; C8 -1.31 2.30 3.50; H9 -0.29 2.51 3.15; H10 -1.28 1.40 4.14; H11 -1.62 3.15 4.12; C12 -3.65 2.71 2.59; H13 -3.62 3.45 3.40; H14 -4.03 3.27 1.70; H15 -4.39 1.93 2.82; Ni(s) 0.38 0.42 0.07; Si(s) -1.22 -1.26 0.02; Si(s) -3.24 1.23 -0.05; Si(s) -1.13 3.85 0.05"}}, "notes": ["No barrier was sought between the gas and its adsorbed state."], "run_times": ["a search for a fragment's poses with the learned potential PET-MAD (95 atoms): 937 s on 16 vCPUs (Intel Xeon).", "a search for a step's saddles with the learned potential PET-MAD (95 atoms): 1,643 s on 16 vCPUs (AMD EPYC).", "rev-vdW-DF2 search for a saddle and its ends in our DFT code, with the learned potential PET-MAD choosing the steps (95 atoms): 1,092 s on 16 vCPUs (AMD EPYC).", "rev-vdW-DF2 relaxation of a slab in our DFT code (80 atoms): 40 s on 16 vCPUs (Intel Xeon).", "rev-vdW-DF2 single point on a slab in our DFT code, with a search for lower electronic states, 3 runs (80 to 95 atoms): 38 to 545 s each on 16 vCPUs (Intel Xeon).", "r²SCAN+rVV10 single point on a slab in our DFT code, with a search for lower electronic states, 2 runs (80 to 95 atoms): 281 to 477 s each on 16 vCPUs (AMD EPYC, Intel Xeon).", "optB88-vdW single point on a slab in our DFT code, with a search for lower electronic states, 2 runs (80 to 95 atoms): 35 to 72 s each on 16 vCPUs (AMD EPYC, Intel Xeon).", "RPBE single point on a slab in our DFT code, with a search for lower electronic states, 2 runs (80 to 95 atoms): 28 to 50 s each on 16 vCPUs (AMD EPYC, Intel Xeon).", "searches for saddles and their ends with a learned potential, and not DFT (95 atoms): 31 s on one shared H100.", "rev-vdW-DF2 force constants of an adsorbate by finite differences in our DFT code, 3 runs (95 atoms): 437 to 594 s each on 16 vCPUs (AMD EPYC, Intel Xeon)."]}